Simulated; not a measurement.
{"formula": "Pd7Al2Si2", "space_group": "Imm2", "property": "electric field gradients and quadrupole couplings", "method": {"name": "r²SCAN", "program": "our DFT code", "known_error": "In our tests on 74 crystals, 83 quadrupole couplings of various elements lay typically 10% from the measured ones, and within 25% four times in five, though small ones can be far off."}, "notes": ["The gradients are for atoms at rest. Vzz is the tensor's principal value of largest size. A coupling is the size of eQVzz/h, for the isotope's tabulated quadrupole moment Q (Stone, IAEA, INDC(NDS)-0833, 2021). A site's number counts its element's sites in the structure's order."], "caution": "Some of these results are doubtful; see the notes after them.", "structure": {"cell": {"a": 3.792, "b": 11.701, "c": 7.223}, "sites": [["Pd", "2a", 0, 0, 0], ["Pd", "4d", 0, 0.1169, 0.3814], ["Pd", "4d", 0, 0.3229, 0.5917], ["Pd", "4d", 0, 0.3659, 0.1853], ["Al", "4d", 0, 0.2221, 0.892], ["Si", "2a", 0, 0, 0.6608], ["Si", "2b", 0, 0.5, 0.7473]], "relaxed_in": "r²SCAN", "starting_structure": "a calculated one from the Alexandria database"}, "values": {"sites": {"Pd1": {"Vzz_1e21_V_per_m2": -8.05, "asymmetry": 0.31, "isotope": "105Pd", "quadrupole_coupling_size_MHz": 129, "highest_NQR_line_MHz": 37.9}, "Pd2": {"Vzz_1e21_V_per_m2": -6.05, "asymmetry": 0.86, "isotope": "105Pd", "quadrupole_coupling_size_MHz": 96.6, "highest_NQR_line_MHz": 26.1}, "Pd3": {"Vzz_1e21_V_per_m2": -3.19, "asymmetry": 0.02, "isotope": "105Pd", "quadrupole_coupling_size_MHz": 50.9, "highest_NQR_line_MHz": 15.3}, "Pd4": {"Vzz_1e21_V_per_m2": -3.51, "asymmetry": 0.27, "isotope": "105Pd", "quadrupole_coupling_size_MHz": 56.1, "highest_NQR_line_MHz": 16.6}, "Al": {"Vzz_1e21_V_per_m2": 1.8, "asymmetry": 0.29, "Vzz_axis": "at 87° to its shortest bond (to Pd)", "isotope": "27Al", "quadrupole_coupling_size_MHz": 6.39, "highest_NQR_line_MHz": 1.89}, "Si1": {"Vzz_1e21_V_per_m2": -0.3, "asymmetry": 0.36}, "Si2": {"Vzz_1e21_V_per_m2": 4.22, "asymmetry": 0.61}}}, "ground_state": {"method": "r²SCAN", "program": "our DFT code", "energy_above_hull_meV_per_atom": 65, "magnetic_order": "none"}, "notes_on_the_results": {"notes": ["By Löwdin's projections, Al's p orbital along the axis of Vzz holds 0.72 electrons, and the two across it 0.78 each on average. These counts move charge from anions to cations, so they compare only between sites with like neighbours, and to about 0.03 electron. In our tests an imbalance of under 0.2 electron followed the gradient poorly.", "The gradient at Pd1, Pd2, Pd3 and Pd4 is what is left of large parts that cancel. In our repeats of gradients over 0.3 × 10²¹ V/m² that passed our other checks, our DFT code's and VASP's sizes differed by over a quarter at 3 of 36 sites of Pd and 12 of 55 of Pt.", "At Pd1, Pd2, Pd3, Pd4, Si1 and Si2, a coarser mesh of k-points may change the gradient by up to a quarter, or by 0.04 × 10²¹ V/m² where it is small.", "Where the asymmetry is near 1, Vzz's sign and axis say little."]}, "run_times": {"this_property": ["Our DFT code, r²SCAN single point with electric field gradients (11 atoms, 1,152 k-points): 20 s on 16 vCPUs (AMD EPYC).", "Our DFT code, r²SCAN single point with electric field gradients (11 atoms, 540 k-points): 38 s on 4 vCPUs (AMD EPYC).", "Our DFT code, r²SCAN single point (11 atoms, 540 k-points): 53 s on 4 vCPUs (AMD EPYC).", "Together these used 11 vCPU-minutes."]}}